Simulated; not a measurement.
{"formula": "Pr2(HPO3)3·H2O", "space_group": "P2_1/c", "property": "refractive index and optical absorption", "method": {"name": "r²SCAN by independent particles, moved to HSE06's gap, without excitons, local fields, phonons or spin–orbit coupling", "program": "our DFT code", "known_error": "We have no test with 4f electrons held in the core, and in our tests on 54 other crystals with direct gaps over 1.2 eV, it missed the refractive index measured below the gap by 3% on average."}, "notes": ["The 4f electrons of Pr are held in the core, so every transition from or to them is missing, and the real crystal can absorb light below these onsets.", "The onsets share the error of HSE06's gap. In our tests on 19 crystals other than halides to which it gave over 6 eV, HSE06 missed the measured gap, mostly an edge of absorption, by 0.65 eV on average, and was usually too narrow.", "Coordinates of k are in the reciprocal axes of the conventional cell.", "The remaining notes are on the crystal's structure and ground state.", "Pr is calculated as trivalent, with its 4f electrons held in the core, so their moment and levels are left out. Its PAW file is pslibrary's, regenerated with an added f projector that was set by agreement with VASP.", "Pr's filled 4f level can really lie above the anions' bands, and narrow the gap greatly.", "The gap in r²SCAN is usually too narrow, unless a real 4f level lies inside it."], "values": {"refractive_index_at_long_wavelengths": 1.67, "electronic_permittivity": 2.78, "refractive_index_at_589_nm": 1.68, "refractive_index_at_589_nm_by_polarisation": {"along b": 1.67, "at 3° from c": 1.68, "nearly perpendicular to the bc plane": 1.71}, "birefringence_at_long_wavelengths": 0.04, "birefringence_at_589_nm": 0.042, "abbe_number": 63, "onset_of_direct_absorption_at_1_per_μm_eV": 7.47, "onset_above_band_gap_eV": 0.04, "onset_of_direct_absorption_at_10_per_μm_eV": 7.94, "direct_absorption_at_589_nm_per_μm": 0, "efficiency_of_an_ideal_solar_cell_0.5_μm_thick_by_direct_absorption_percent": 0.0}, "structure": {"cell": {"a": 9.631, "b": 8.043, "c": 13.609, "beta": 113.49}, "sites": [["Pr", "4e", 0.0903, 0.2131, 0.462], ["Pr", "4e", 0.317, 0.079, 0.2676], ["H", "4e", 0.1439, 0.7453, 0.3336], ["H", "4e", 0.2788, 0.0714, 0.83], ["H", "4e", 0.3056, 0.7296, 0.5212], ["H", "4e", 0.3606, 0.0308, 0.7516], ["H", "4e", 0.4972, 0.1074, 0.0204], ["P", "4e", 0.0447, 0.6158, 0.3286], ["P", "4e", 0.2679, 0.6951, 0.1], ["P", "4e", 0.4446, 0.2488, 0.0542], ["O", "4e", 0.057, 0.1681, 0.1144], ["O", "4e", 0.061, 0.0883, 0.2897], ["O", "4e", 0.14, 0.0362, 0.8796], ["O", "4e", 0.1444, 0.564, 0.0445], ["O", "4e", 0.1925, 0.6719, 0.6434], ["O", "4e", 0.3361, 0.1894, 0.1053], ["O", "4e", 0.3451, 0.1167, 0.7974], ["O", "4e", 0.3431, 0.1556, 0.453], ["O", "4e", 0.4115, 0.6181, 0.1809], ["O", "4e", 0.4179, 0.66, 0.8707]], "relaxed_in": "r²SCAN", "starting_structure": "a calculated one from the Materials Project"}, "ground_state": {"method": "r²SCAN", "program": "our DFT code", "energy_above_hull_meV_per_atom": 29, "magnetic_order_without_4f_moments": "none"}, "notes_on_the_results": {"notes": ["Every transition is moved up by 1.19 eV, which makes the least direct gap 7.45 eV, as in HSE06. That is also its band gap, to within 0.02 eV.", "The transition across r²SCAN's least direct gap, at the zone-boundary point k = (0.5, 0, 0), is forbidden or nearly so: its Kane energy 2|p|²/m is under 0.01 eV. The first transition at that point whose mean Kane energy is 1 eV or more lies 0.83 eV higher.", "Some polarisation reaches 1 per μm at 7.46 eV, and at 7.58 eV all of them do, a spread of 0.12 eV. The first polarisation lies along b and the last at 9° from c, 90° apart.", "Up to 14 eV, the mean ε₂, smoothed by 0.1 eV, has a peak of 4.0 at 10.0 eV."]}, "run_times": {"this_property": ["Our DFT code, HSE06 single point with band energies (80 atoms, 9 k-points, bands at 7 k-points): 11 min on 32 vCPUs (AMD EPYC).", "Our DFT code, r²SCAN single point with independent-particle optics (80 atoms, 18 k-points, 475 bands, k·p interpolation between the k-points): 92 s on 16 vCPUs (AMD EPYC).", "Our DFT code, r²SCAN single point with independent-particle optics (80 atoms, 18 k-points, 1 k-point for the optics, 192 empty bands): 48 s on 16 vCPUs (AMD EPYC).", "Together these used 6.7 vCPU-hours."]}}